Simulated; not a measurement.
{"formula": "HfIrAs", "space_group": "F-43m", "property": "Mössbauer parameters", "of": {"nucleus": "193Ir"}, "method": {"name": "r²SCAN", "program": "dft", "known_error": "In our tests its isomer shifts missed 7 measured ones by 0.12 mm/s on average, of a range of 2.5, but none was in an alloy."}, "notes": ["The parameters are for atoms at rest. They are calculated with harder PAW data than usual. Velocities are for the γ ray of 73 keV.", "The isomer shift is against Ir metal, from the density at the nucleus by a straight line that is fitted to the measured shifts of 7 sites. So few sites make the known error itself unsure, and five of them are complex ions, which we calculated in salts of our own choice.", "The values leave out spin–orbit coupling."], "caution": "The crystal's structure or ground state is in some doubt; see the notes after the results.", "values": {"sites": {"Ir": {"isomer_shift_mm_per_s": 0.4, "quadrupole_splitting_mm_per_s": 0}}}, "structure": {"cell": {"a": 6.098}, "sites": [["Hf", "4a", 0, 0, 0], ["Ir", "4c", 0.25, 0.25, 0.25], ["As", "4b", 0.5, 0.5, 0.5]], "relaxed_in": "r²SCAN", "starting_structure": "a calculated one from the Alexandria database"}, "ground_state": {"method": "r²SCAN", "program": "dft", "energy_above_hull_meV_per_atom": 0, "magnetic_order": "none"}, "notes_on_the_results": {"notes": ["By Löwdin's projections, Ir's d orbitals hold 8.10 electrons. These counts move charge from anions to cations, so they compare only between sites with like neighbours, and to about 0.03 electron.", "The remaining notes are on the crystal's structure and ground state.", "The ground state's bands, in r²SCAN, touch or overlap only slightly, and that functional can close a real gap."]}, "run_times": {"this_property": ["r²SCAN single point with electric field gradients, 2 runs (3 atoms, 800 eV cutoff): 54 s (19×19×19 k-mesh) and 2.1 min (26×26×26 k-mesh) on 4 vCPUs (AMD EPYC).", "r²SCAN single point (3 atoms, 16×16×16 k-mesh): 13 s on 4 vCPUs (AMD EPYC).", "Together these used 13 vCPU-minutes."]}}